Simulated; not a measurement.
{"property": "adsorption energy", "adsorbate": "TaF5", "adsorbate_name": "tantalum pentafluoride", "adsorbate_formula": "F5Ta", "surface": "bare TiN(100)", "series": ["Adsorption of compounds of Ta on bare TiN(100), changing the ligands", "Adsorption of TaF5 on the metals, nitrides and oxides that meet in selective deposition, changing the surface"], "definition": "The energy of the slab with one adsorbate, less those of the relaxed clean slab and the free adsorbate, so that a negative one means binding. It has no zero-point, thermal or spin–orbit term.", "method": "Plane-wave PAW DFT, with a dipole correction and Gaussian smearing of 0.2 eV, extrapolated to none. r²SCAN+rVV10 relaxed the slabs at a cutoff of 570 eV with a shifted 2×2 mesh, and their energies are single points with a Γ-centred 3×3 mesh. rev-vdW-DF2 and vdW-DF2 each relaxed the lowest structure and its references again, with no search of its own (so a looser form may be lower in it) and with the slab scaled to its own lattice, at 510 eV (570 for vdW-DF2). The free adsorbate is in a box, at Γ with 0.01 eV of smearing. The DFT code's cutoffs are the middle of a smooth edge, and its single points have its search for lower electronic states. The slab's runs have no spin.", "slab": "The slab was cut from the bulk crystal, with 4 atomic layers. The lowest 2 are held at the bulk's places. Its cell has 52 Ti and 52 N, and one adsorbate on one side, which is 0.86 per nm².", "search": "The learned potential PET-MAD with D3 and another learned potential proposed poses from 208 starts and 48 further moves. DFT took a few steps in 3 trials, and went on to relax 1. The search was for the whole molecule, and didn't look for its reactions, whose products may lie much lower. Starts were put in contact, so a barrier may lie between the gas and a structure here.", "known_errors": "Against 5 measured energies of small molecules on RuO₂, IrO₂ and TiN, r²SCAN+rVV10 failed our check. It missed them by 0.47 eV on average (41% of their mean), mostly binding too strongly. The other methods' errors in the energies were 31% in rev-vdW-DF2, 17% in vdW-DF2 and 36% in RPBE. None of those adsorbates had F or Ta. Against the RPA on its own structures, on Cu, Ru, Mo and TiN, r²SCAN+rVV10 bound molecules more strongly by 0.42 eV on average (44%, in 38 cases), and atoms and radicals by 0.45 eV (12%, in 17). rev-vdW-DF2 did so by 21% and 13%. In 70 random cases, two searches that were at least as thorough as this one differed by over 0.05 eV in five (by up to 1.2 eV, or about 50%), and in a sixth only one of them found a minimum with the molecule whole. So a lower structure is missed in a few per cent or more. In 25 cases, 1.3 to 2 times the area moved the energy by 0.02 eV on average (1%), and 0.19 at most. On ten metallic faces two more held layers moved CO's and O's energies by 0.06 eV on average (2%), and by 0.13 at most. ", "notes": ["The energies count from a single molecule, but its vapour can be largely dimers or larger clusters, from which it would bind less strongly."], "adsorption_energy_eV": {"r²SCAN+rVV10": -3.86, "rev-vdW-DF2": -3.25, "vdW-DF2": -3.13}, "agreement": "The 3 functionals agree on the sign. They span 0.73 eV, or 19% of r²SCAN+rVV10's value.", "log10_of_the_desorption_rate_per_s": {"about": "Only an estimate, which takes the binding energy for the barrier. Its prefactor of 1e16 per second is assumed, and could be off by two or three powers of ten. Each 0.1 eV of error in the energy is about another, and r²SCAN+rVV10 mostly binds too strongly, so the true rate is probably higher, and may lie outside the range. A reaction may come first.", "150 °C": {"r²SCAN+rVV10": -30, "range_over_the_functionals": [-30, -21]}, "300 °C": {"r²SCAN+rVV10": -18, "range_over_the_functionals": [-18, -12]}}, "in_r²SCAN+rVV10": {"geometry": {"about": "A bond here is a distance within 0.4 Å of the sum of two covalent radii, or 0.3 Å with H.", "binding": "Its Ta is bonded to 1 N of the surface; 4 of its F are each bonded to 1 Ti of the surface.", "bonds_to_the_surface": {"adsorbate Ta (which had bonds to 5 F) to surface N (which had bonds to 5 Ti)": {"ang": [2.03], "bond_index_ICOBI": [0.84]}, "adsorbate F (which had bonds to 1 Ta) to surface Ti (which had 5 N among its neighbours)": {"ang": [2.17, 2.17, 2.18, 2.18], "bond_index_ICOBI": [0.21, 0.2, 0.2, 0.2]}}, "height_of_its_lowest_F_over_the_outermost_N_and_Ti_ang": 2.16, "its_most_changed_bonds_free_and_adsorbed_ang": {"Ta–F": [[1.842, 1.973], [1.842, 1.973], [1.877, 1.973], [1.877, 1.973]]}, "largest_move_in_the_slab_but_for_H_ang": {"Ti": 0.14}, "shortest_distance_to_its_periodic_images_ang": 6.94}, "parts_of_the_energy_eV": {"straining_the_slab": 0.48, "straining_the_adsorbate": 1.77, "joining_the_two_in_those_shapes": -6.11}, "rVV10's_term_within_the_whole_eV": -0.49, "bader_charges_e": {"net_on_the_adsorbate's_atoms": -0.67, "at_its_closest_bonds_before_and_after": {"adsorbate Ta (which had bonds to 5 F)": [3.2, 2.96], "surface N (which had bonds to 5 Ti)": [-1.78, -1.87], "adsorbate F (which had bonds to 1 Ta)": [-0.66, -0.74], "surface Ti (which had 5 N among its neighbours)": [1.84, 1.88]}}, "dipole_of_the_free_adsorbate_debye": 0.01, "work_function_clean_and_covered_eV": [2.78, 4.07], "d_band_centre_of_the_clean_site_from_the_fermi_level_eV": {"Ti": 0.83}, "vibrations": {"about": "Harmonic and unscaled. The slab is fixed but for atoms bonded to the adsorbate (unless 6.5 or more times as heavy as their partner), so some modes are partly the slab's. The zero-point change is with all of it fixed. The adsorbed list has only modes with over 12% of their kinetic energy on the adsorbate, so it may lack the Ta–N stretching against the surface, in which mostly the slab's lighter atom moves. Modes against the surface are rough, and those under 100 cm⁻¹ aren't listed.", "free_per_cm": [738, 713, 711, 660, 649, 280, 279, 237, 204, 203, 104, 102], "adsorbed_per_cm": [648, 615, 536, 524, 523, 509, 509, 507, 357, 318, 318, 315, 272, 272, 268, 268, 268, 259, 238, 231, 169, 169, 131, 120, 111, 111], "change_of_zero_point_energy_on_adsorption_eV": 0.02}, "structure": {"about": "In Å, from the slab's nearest atom, with z along the outward normal.", "cell_ang": [[10.77, 0.0, 0.0], [0.0, 10.77, 0.0], [0.0, 0.0, 27.0]], "adsorbate": ["Ta 0.00 0.00 2.03", "F -1.93 -0.39 2.02", "F -0.39 1.93 2.02", "F 0.00 0.00 3.93", "F 0.38 -1.94 2.02", "F 1.93 0.38 2.02"], "nearest_atoms_of_the_slab": ["N 0.00 0.00 0.00", "Ti 0.42 -2.17 -0.14", "Ti -2.17 -0.42 -0.14", "Ti 2.17 0.42 -0.14", "Ti -0.43 2.17 -0.14", "N -1.67 -2.50 -0.10", "N -2.50 1.67 -0.10", "N 2.50 -1.67 -0.10", "N 1.67 2.50 -0.10", "N 0.84 -4.16 -0.08", "N -4.16 -0.84 -0.08", "N 4.16 0.84 -0.08", "N -0.84 4.16 -0.08", "Ti -3.73 -2.92 -0.22", "Ti 2.92 -3.73 -0.22", "Ti 3.73 2.91 -0.22", "Ti -2.92 3.73 -0.22", "Ti -1.25 -4.58 -0.23", "Ti -4.58 1.25 -0.23", "Ti 4.58 -1.25 -0.23", "Ti 1.25 4.58 -0.23"]}}, "as_the_other_functionals_relaxed_it": {"rev-vdW-DF2": {"lattice_longer_by_percent": 0.1, "bond_from_its_Ta_to_N_ang": 2.04}, "vdW-DF2": {"lattice_longer_by_percent": 2.5, "bond_from_its_Ta_to_N_ang": 2.06}}, "orbital_levels_from_the_vacuum_eV": {"about": "An empty level within 1.2 eV of the vacuum is left out.", "r²SCAN+rVV10": {"free_adsorbate": {"highest_filled": -10.66, "lowest_empty": -3.19}}}, "runs_below": "They are those on the slab with its adsorbate, and any that ran out of memory. The references' had like inputs, and are left out with their warnings. The first steps were stopped after six on purpose, which the DFT code can call a failure.", "run_times": ["relaxations with a learned potential, and not DFT (110 atoms): 27 s on one shared H100.", "search for poses with the learned potential PET-MAD-S 1.6.0 and D3 (110 atoms): 624 s on 16 vCPUs (AMD EPYC).", "r²SCAN+rVV10 first steps from several poses in the DFT code (110 atoms): 538 s on 8 vCPUs (AMD EPYC).", "r²SCAN+rVV10 forces at displaced structures, for vibrations, in the DFT code (110 atoms): 4,125 s on 8 vCPUs (AMD EPYC).", "r²SCAN+rVV10 single point (110 atoms): 371 s on 16 vCPUs (AMD EPYC).", "run in the DFT code that needed more memory: 362 s on 8 vCPUs (AMD EPYC).", "rev-vdW-DF2 relaxation (110 atoms): 287 s on 8 vCPUs (Intel Xeon).", "rev-vdW-DF2 single point (110 atoms): 216 s on 16 vCPUs (Intel Xeon).", "vdW-DF2 relaxation (110 atoms): 686 s on 8 vCPUs (Intel Xeon).", "vdW-DF2 single point (110 atoms): 66 s on 16 vCPUs (AMD EPYC)."]}